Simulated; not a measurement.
{"formula": "Tl2TiI2Br4", "space_group": "I4/mmm", "property": "electric field gradients and quadrupole couplings", "method": {"name": "r²SCAN+rVV10", "program": "dft", "known_error": "In our tests on 74 crystals, 83 quadrupole couplings of various elements lay typically 10% from the measured ones, and within 25% four times in five, though small ones can be far off."}, "notes": ["The gradients are for atoms at rest. Vzz is the tensor's principal value of largest size. A coupling is the size of eQVzz/h, for the isotope's tabulated quadrupole moment Q (Stone, IAEA, INDC(NDS)-0833, 2021).", "Spin–orbit coupling is left out, which can move the gradients at and beside Tl and I. In our tests it moved some heavy elements' by next to nothing, and Bi's in Bi₂Se₃ by over half.", "We haven't compared a gradient at Tl with measurement, so the known error doesn't cover it.", "The remaining notes are on the crystal's structure and ground state.", "The gap of a halide in r²SCAN+rVV10 is typically 25 to 35% too narrow, by our tests."], "structure": {"cell": {"a": 7.241, "c": 11.098}, "sites": [["Tl", "4d", 0, 0.5, 0.25], ["Ti", "2a", 0, 0, 0], ["I", "4e", 0, 0, 0.2509], ["Br", "8h", 0.2422, 0.2422, 0]], "relaxed_in": "r²SCAN+rVV10", "starting_structure": "a calculated one from the Alexandria database"}, "values": {"sites": {"Tl": {"Vzz_1e21_V_per_m2": 7.64, "asymmetry": 0.0}, "Ti": {"Vzz_1e21_V_per_m2": 3.33, "asymmetry": 0.0, "isotope": "49Ti", "quadrupole_coupling_size_MHz": 19.9, "highest_NQR_line_MHz": 4.27}, "I": {"Vzz_1e21_V_per_m2": 21.1, "asymmetry": 0.0, "isotope": "127I", "quadrupole_coupling_size_MHz": 351, "highest_NQR_line_MHz": 105}, "Br": {"Vzz_1e21_V_per_m2": 14.0, "asymmetry": 0.44, "Vzz_axis": "at right angles to c (towards a neighbouring Ti)", "isotope": "79Br", "quadrupole_coupling_size_MHz": 105, "highest_NQR_line_MHz": 54.0}}}, "ground_state": {"method": "r²SCAN+rVV10", "program": "dft", "energy_above_hull_meV_per_atom": 13, "magnetic_order": "none"}, "notes_on_the_results": {"notes": ["By Löwdin's projections, Br's p orbital along the axis of Vzz holds 1.70 electrons, and the two across it 1.82 each on average. These counts move charge from anions to cations, so they compare only between sites with like neighbours, and to about 0.03 electron. In our tests an imbalance of under 0.2 electron followed the gradient poorly."]}, "run_times": {"this_property": ["r²SCAN+rVV10 single point with electric field gradients (9 atoms, 5×5×5 k-mesh): 20 s on 4 vCPUs (Intel Xeon).", "r²SCAN+rVV10 single point (9 atoms, 5×5×5 k-mesh): 31 s on 4 vCPUs (Intel Xeon).", "Together these used 3.4 vCPU-minutes."]}}